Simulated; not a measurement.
{"formula": "Hf2(PO4)2(SO4)", "space_group": "Cc", "property": "surface energy and band edges", "of": {"face": "(1 1 1)", "terminations": ["Hf2O4, with 2 O at 0.39 Å beneath it as cut", "Hf2O4, with O at 0.36 Å beneath it as cut"]}, "method": {"name": "r²SCAN on a slab", "program": "dft"}, "notes": ["The cut breaks 7.1 Hf–O (1.98 to 2.14 Å) bonds per nm², for the two new faces together.", "The slab's two sides differ, so its energy and stress are their means, and any pair of numbers is in the order of the terminations.", "The slab is bare and stoichiometric. A learned potential (PET-OMat) chose its cut.", "The values leave out spin–orbit coupling.", "The remaining notes are on the crystal's structure and ground state.", "The gap in r²SCAN is typically 20 to 30% too narrow, by our tests."], "caution": "Some of these results are doubtful; see the notes after them.", "structure": {"cell": {"a": 15.363, "b": 8.843, "c": 9.178, "beta": 124.27}, "sites": [["Hf", "4a", 0, 0.2397, 0], ["Hf", "4a", 0.2163, 0.2516, 0.6455], ["P", "4a", 0.1081, 0.0335, 0.8229], ["P", "4a", 0.2479, 0.3921, 0.3245], ["S", "4a", 0.4642, 0.1054, 0.8215], ["O", "4a", 0.0383, 0.1346, 0.8528], ["O", "4a", 0.0341, 0.0641, 0.1603], ["O", "4a", 0.0578, 0.3263, 0.4772], ["O", "4a", 0.1481, 0.3238, 0.1642], ["O", "4a", 0.1771, 0.0674, 0.483], ["O", "4a", 0.1761, 0.1324, 0.7888], ["O", "4a", 0.2485, 0.3671, 0.49], ["O", "4a", 0.2497, 0.4378, 0.7953], ["O", "4a", 0.3451, 0.3168, 0.3492], ["O", "4a", 0.3718, 0.1765, 0.804], ["O", "4a", 0.4614, 0.0576, 0.3474], ["O", "4a", 0.4623, 0.1299, 0.6622]], "relaxed_in": "r²SCAN", "starting_structure": "a calculated one from the Materials Project", "slab": {"atoms": 170, "thickness_A": 22.8, "surface_cell": {"a": 8.86, "b": 12.74, "gamma": 89.7}}}, "values": {"mean_surface_energy_J_per_m2": null, "ionisation_energy_eV": null, "electron_affinity_eV": null}, "ground_state": {"method": "r²SCAN", "program": "dft", "energy_above_hull_meV_per_atom": 0, "magnetic_order": "none"}, "notes_on_the_results": {"notes": ["As cut, the slab has an electric field inside, from a polar cut or from charge that passes between its sides, and it wasn't relaxed. Another termination of this face needn't have one. Such a field tilts a slab's levels, and makes its energy depend on its thickness. So its figures are unreliable, and none is given as a value."], "on_the_method": {"known_error": "None applies, since it gives no value."}}, "run_times": {"this_property": ["The learned potential PET-OMat, first guess at the structure, which DFT may not use (34 atoms): 11 s on 4 vCPUs (Intel Xeon).", "The learned potential PET-OMat, screening and relaxations of candidate slabs, 7 runs: from 2.4 min (at most 128 atoms, 1 face) to 23 min (at most 128 atoms, 12 faces) on 16 vCPUs, summing to 47 min.", "r²SCAN single point, 26 runs: from 13 s (34 atoms, 36 k-points) to 19 min (170 atoms, 35 k-points, cell with vacuum) on 16 vCPUs, summing to 1.7 h.", "r²SCAN relaxation in a fixed cell, 3 runs (cell with vacuum): from 2.7 min (68 atoms, 4 k-points, 28 steps) to 3.6 min (102 atoms, 20 k-points, 5 steps) on 16 vCPUs, summing to 9.4 min.", "r²SCAN single point with band energies (102 atoms, 42 k-points, bands at 17 k-points, cell with vacuum): 5.0 min on 16 vCPUs (AMD EPYC).", "r²SCAN single point with band energies (34 atoms, 16 k-points, bands at 1 k-point): 28 s on 4 vCPUs (Intel Xeon).", "HSE06 single point with band energies (34 atoms, 16 k-points, bands at 3 k-points): 83 s on 16 vCPUs (Intel Xeon).", "HSE06 single point (68 atoms, 9 k-points, cell with vacuum): 4.8 min on 16 vCPUs (Intel Xeon).", "Together these used 46 vCPU-hours.", "These runs were for 6 cuts of its faces together."]}}